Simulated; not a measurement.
{"formula": "La3In4", "space_group": "Cmcm", "property": "optical response and colour of a metal", "method": {"name": "r²SCAN", "program": "dft", "known_error": "In our tests on 21 metals, its reflectance near 633 nm missed the measured one by 4 percentage points in the median, but by 19 to 28 in copper, TiN and AuAl₂, and in an earlier test by 38 in VN."}, "notes": ["The spectrum is that of independent particles, without local fields or spin–orbit coupling. The free electrons' damping isn't calculated, but taken as 0.1 eV. The transitions between bands are smeared by 0.1 eV, and their lifetimes, which would smooth peaks and dips, are left out.", "A reflectance is a flat surface's at normal incidence, and the colour is that of its mirror reflection in daylight. They and ε are means over polarisations. The film is free-standing and has that mean ε, and the sunlight is AM1.5G. The sphere is far smaller than the wavelength, and a value for a range is a mean over photon energy.", "r²SCAN misplaces the f levels of La, so the transitions from or to them are unreliable.", "The lowest plasmon is taken as the first energy at which ε₁ rises through zero with an ε₂ under 2, or under 5 if that zero is sharp. The strongest peak of energy loss can lie far higher. Over 8 eV ε₁ often grazes zero, so the plasmon can be many eV wide, and another zero could have counted. Its energy hasn't been tested against measurement."], "structure": {"cell": {"a": 4.703, "b": 11.934, "c": 15.477}, "sites": [["La", "4c", 0, 0.0036, 0.25], ["La", "8f", 0, 0.2914, 0.0997], ["In", "4a", 0, 0, 0], ["In", "4c", 0, 0.7299, 0.25], ["In", "8f", 0, 0.4202, 0.602]], "relaxed_in": "r²SCAN", "starting_structure": "a calculated one from the Alexandria database"}, "values": {"unscreened_plasma_energy_of_free_electrons_eV": 1.76, "least_unscreened_plasma_energy_over_polarisations_eV": 1.4, "polarisation_of_plasmon_and_onset": "along a", "lowest_plasmon_eV": 11.42, "interband_onset_eV": null, "reflectance_percent": {"450 nm": 48, "550 nm": 53, "633 nm": 55, "650 nm": 55}, "permittivity_at_633_nm": {"ε1": -0.77, "ε2": 21}, "interband_ε2": {"0.5 eV": 84, "0.75 eV": 43, "1 eV": 29, "1.25 eV": 23, "1.5 eV": 21, "2 eV": 20, "3 eV": 10, "5 eV": 6.8}, "plasmonic_quality_−ε1/ε2_at_633_nm": 0.04, "colour_CIELAB": {"L*": 78, "a*": 0, "b*": 5, "C*": 5}, "sunlight_absorbed_by_an_opaque_piece_percent": 45, "daylight_through_a_10_nm_film_percent": 27, "width_of_hyperbolic_range_eV": 0.0, "absorption_of_a_small_sphere_in_water_um2_per_um3": {"400 to 700 nm": 19, "700 to 1350 nm": 6.0}, "mean_interband_ε2_from_800_to_2500_nm": 35}, "ground_state": {"method": "r²SCAN", "program": "dft", "energy_above_hull_meV_per_atom": 66, "magnetic_order": "none"}, "notes_on_the_results": {"notes": ["The free electrons' plasma energy is 1.76 eV (2.3 along a, 1.4 along b and 1.4 along c). The plasmon is given for light polarised along a, where the crystal conducts best. That polarisation's ε₁ first rises through zero at 0.38 eV, but with an ε₂ of 73 that is too damped to count as a plasmon. The lowest zero that is sharp, or has little loss, is the plasmon at 11.42 eV.", "For light polarised along a, the ε₂ of the transitions between bands is already over 1 at 0.3 eV, the lowest energy that is looked at, so no onset is given. A clear window, in which it stays under 1 just above the plasmon, is looked for only where the plasmon lies under 5 eV.", "At 633 nm, by axis, ε is 2.6 + 21i along a, −1.3 + 19i along b and −3.6 + 21i along c. Depending on the polarisation, it reflects 53% along a, 54% along b and 58% along c, a contrast of 6 points by the unrounded values.", "The absorption of a small sphere of it in water has no strong, clear peak between 0.5 and 5 eV, but rises to 79 μm² per μm³ by 5 eV. The sphere's plasmon needs ε₁ near −3.5 and a small ε₂.", "From 2.73 eV to 3.37 eV, ε₁ is negative for one polarisation and positive for another, and that is the widest of several such stretches. But to count as hyperbolic it has to be larger in size than ε₂ in both, and no such range is 0.05 eV wide. Within that stretch it comes nearest at 3.20 eV, where ε is −1.6 + 8.5i along a, 2.0 + 11i along b and 0.96 + 9.7i along c."]}, "run_times": {"this_property": ["r²SCAN single point with independent-particle optics (14 atoms, 180 k-points, 275 bands, k·p interpolation between the k-points): 3.3 min on 16 vCPUs (Intel Xeon)."]}}